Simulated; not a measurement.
{"formula": "Rb2KScH6", "space_group": "Fm-3m", "property": "band gap", "method": {"name": "HSE06, without phonons or spin–orbit coupling, but for the values that name the coupling", "program": "dft", "known_error": "In our tests on crystals other than halides to which it gave 4 to 6 eV, HSE06 missed 14 measured band gaps by 0.4 eV on average, nearly always too narrow, and 28 edges of absorption by as much, either way."}, "structure": {"cell": {"a": 9.121}, "sites": [["Rb", "8c", 0.25, 0.25, 0.25], ["K", "4a", 0, 0, 0], ["Sc", "4b", 0.5, 0.5, 0.5], ["H", "24e", 0.2821, 0, 0]], "relaxed_in": "r²SCAN", "starting_structure": "a calculated one from the Open Quantum Materials Database"}, "values": {"band_gap_eV": 4.28, "gap_type": "direct", "valence_top_at": "X", "conduction_bottom_at": "X", "least_direct_gap_eV": 4.28, "band_gap_with_spin_orbit_eV": 4.28}, "ground_state": {"method": "r²SCAN", "program": "dft", "energy_above_hull_meV_per_atom": 22, "band_gap_eV": 3.44, "magnetic_order": "none"}, "notes_on_the_results": {"notes": ["Spin–orbit coupling doesn't change the gap in r²SCAN on this structure, and so is taken not to change HSE06's."]}, "run_times": {"this_property": ["HSE06 single point with band energies (10 atoms, 3×3×3 k-mesh, bands at 3 k-points): 8 s on 16 vCPUs (Intel Xeon).", "r²SCAN+SOC single point with band energies (10 atoms, 4×4×4 k-mesh, with a search for the band edges over many further k-points): 5 s on 16 vCPUs (Intel Xeon).", "Together these used 3.5 vCPU-minutes.", "Of these, the runs added for a study of the band edges with spin–orbit coupling (methods run: r²SCAN+SOC) used 80 vCPU-seconds.", "A calculation may also rest on runs that weren't added for it."]}}